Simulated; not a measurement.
{"formula": "Sr6Ir5O15", "space_group": "R32", "property": "band gap and magnetic moments under pressure", "method": {"name": "r²SCAN, from cells of slightly less and more volume with the shape and atoms relaxed, at 0 K", "program": "The DFT code (and the DFT code for the ground state's spin–orbit coupling)", "known_error": "In our tests of r²SCAN on nine mostly stiff crystals without moments, the gap's dE/d ln V was on average 1.0 eV from the measured one and its dE/dP 7 meV per GPa, though a soft crystal's error per GPa can be many times that, and those tests say nothing of a magnet's slopes."}, "notes": ["The slopes leave out spin–orbit coupling, which can change them.", "The remaining notes are on the crystal's structure and ground state.", "The magnetic orders were compared without spin–orbit coupling, which is strong on Ir, and can change which is lowest.", "r²SCAN can choose the wrong magnetic order, or give one to a crystal that really has none."], "caution": "Some of these results are doubtful; see the notes after them.", "values": {"gap_slope_with_pressure_meV_per_GPa": 10.2, "gap_slope_with_log_volume_eV": -1.02, "least_direct_gap_slope_with_log_volume_eV": -0.81, "log_moment_slope_with_log_volume": null, "hydrostatic_bulk_modulus_GPa": 99.9}, "structure": {"cell": {"a": 9.604, "c": 13.398}, "sites": [["Sr", "9d", 0.6459, 0, 0], ["Sr", "9e", 0.3245, 0, 0.5], ["Ir", "3a", 0, 0, 0], ["Ir", "6c", 0, 0, 0.2113], ["Ir", "6c", 0, 0, 0.4061], ["O", "9e", 0.8317, 0, 0.5], ["O", "18f", 0.016, 0.1747, 0.6879], ["O", "18f", 0.038, 0.8705, 0.1086]], "relaxed_in": "r²SCAN", "starting_structure": "a guess, made by putting other elements into another crystal's structure, and relaxing or resizing it with learned potentials"}, "ground_state": {"method": "r²SCAN", "program": "The DFT code, and the DFT code for spin–orbit coupling, in r²SCAN's locally collinear form", "energy_above_hull_meV_per_atom": 46, "band_gap_eV": 0.45, "band_gap_with_spin_orbit_eV": 0.5, "magnetic_order": "ferromagnetic", "kind_of_order_is_decided_in_this_method": false}, "notes_on_the_results": {"notes": ["With 2% less and more volume (steps of 0.02 in ln V), and the shape and atoms relaxed, in the same magnetic order, the pressure changes by +2.08 and −1.91 GPa, which is a bulk modulus of 99.9 GPa. Each 1% of volume changes a by 0.44% and c by 0.11%.", "The r²SCAN gap changes by +21 meV when squeezed and by −20 meV when stretched, so dE/d ln V is −1.02 eV and dE/dP is 10.2 meV per GPa.", "The least direct gap changes by +16 meV when squeezed and by −16 meV when stretched, so its dE/d ln V is −0.81 eV and its dE/dP is 8.1 meV per GPa.", "The moments are too weak for a slope, at 0.044 μB per atom. From the squeezed cell to the stretched one, the integral of the spin density's size is 0.044, 0.044 and 0.044 μB per atom.", "A slope of under 1 eV in the volume is within the method's error, so even its sign is unsure.", "The remaining notes are on the crystal's structure and ground state.", "The magnetic order is undecided, since the lowest states are too close to rank with confidence. The spins lie 7.1 Å or more apart and hardly couple, so they would be paramagnetic at all but the lowest temperatures.", "A distortion to a lower symmetry strains the crystal by up to 0.2% and shifts atoms by up to 0.05 Å, which is averaged out in the structure that is given.", "Without a U, the gap in r²SCAN of a compound with moments on an open d shell can be several times too narrow.", "Spin–orbit coupling takes the ground state's largest spin moment from 0.42 to 0.13 μB.", "The two runs' gaps are 0.51 eV with the coupling and 0.46 eV without it, and the gap that is given adds that change to the ground state's own. With the coupling, single spins ended up to 87° from their starting order and axis, so its changes include that.", "With spin–orbit coupling, Ir's spin density can point many ways within each atom, and r²SCAN has no unique form for that. The run with it takes the locally collinear form, which follows the spin's direction at each point. The gap and Ir's spin can depend strongly on that choice, and on the code. The projected form, which is the DFT code's default and takes only the spin along one axis, tends to give narrower gaps, and the multicollinear form wider ones. None is known to be the most accurate."]}, "run_times": {"this_property": ["r²SCAN relaxation in a fixed cell, 7 runs (26 atoms, 120 k-points, spin-polarised): from 37 s (1 step) to 3.7 min (5 steps) on 16 vCPUs, summing to 14 min.", "r²SCAN single point with band energies, 3 runs (26 atoms, 120 k-points, spin-polarised): from 27 s (bands at 34 k-points) to 80 s (bands at 53 k-points) on 16 vCPUs, summing to 2.3 min.", "Together these used 4.4 vCPU-hours."]}}